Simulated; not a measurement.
{"formula": "CaIrPdGa2", "space_group": "P4/nmm", "property": "Bader charges", "method": {"name": "r²SCAN, with Bader's analysis of the density", "program": "our DFT code", "known_error": "In our tests on over 100 crystals, our DFT code's and VASP's mean charges of an element differed by 0.01 e in the median, and by about 0.3 e at most, in perchlorates, where our DFT code's match a calculation with all the electrons."}, "notes": ["Sites are numbered by element in the order of the structure's list, and are given only where an element's atoms differ by 0.05 e or more.", "A Bader charge is not an oxidation state: in a salt it's usually smaller, and in an alloy it also counts how the atoms share the space.", "Our own script averages the atoms' charges, and gives any maximum of the density on a bond between two like atoms of a non-metal or metalloid to those atoms.", "Electrons between the atoms, as in an electride, count as an atom's unless the density has a maximum there.", "The values leave out spin–orbit coupling."], "values": {"mean_charges_e": {"Ca": 1.45, "Ir": -1.55, "Pd": -0.67, "Ga": 0.38}, "charges_of_unlike_sites_e": {"Ga1": 0.49, "Ga2": 0.27}, "mean_basin_volumes_Å3": {"Ca": 13.5, "Ir": 26.9, "Pd": 21.4, "Ga": 15.0}}, "structure": {"origin_choice": 2, "cell": {"a": 4.185, "c": 10.488}, "sites": [["Ca", "2c", 0.25, 0.25, 0.259], ["Ir", "2c", 0.25, 0.25, 0.6342], ["Pd", "2a", 0.75, 0.25, 0], ["Ga", "2b", 0.75, 0.25, 0.5], ["Ga", "2c", 0.25, 0.25, 0.8666]], "relaxed_in": "r²SCAN", "starting_structure": "a calculated one from the Open Quantum Materials Database"}, "ground_state": {"method": "r²SCAN", "program": "our DFT code", "energy_above_hull_meV_per_atom": 1, "magnetic_order": "none"}, "run_times": {"this_property": ["Our DFT code, r²SCAN single point with Bader charges (10 atoms, 486 k-points): 32 s on 4 vCPUs (AMD EPYC)."]}}